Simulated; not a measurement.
{"formula": "Zr2Ni2In", "space_group": "P4_2/mnm", "property": "relaxed structure and formation energy", "method": {"name": "r²SCAN", "program": "dft", "known_error": "On alloys and other crystals with few anions or none in our tests, it missed measured formation enthalpies by 0.05 eV per atom and volumes by 1.5% on average. Its competing phases and elements may have used any of our builds. Put on one zero, their energies agreed within 0.13 meV per atom in nine of ten, but about one magnetic run in fifty ended in another state."}, "notes": ["A learned potential took the relaxation's first steps, and DFT finished it. No distortion of lower symmetry was looked for, except any that an order of spins or orbitals brings, so the crystal may be unstable against one.", "The hull is built from a list of measured and predicted phases of these elements, in the same method. Most of those were relaxed by a learned potential and then loosely by DFT, which in a few left the potential's cell as it was.", "In our tests the cohesive energies of 22 transition metals missed by 0.4 eV per atom on average, and a compound carries its elements' errors in proportion.", "The states at the Fermi level are averaged over about 0.1 eV.", "A label such as Zr1 counts that element's sites, in the structure's order.", "The formation energy is relative to ω-Zr (lower in r²SCAN than its usual form), ferromagnetic fcc Ni and tetragonal In.", "The relaxed crystal is itself among the listed phases, one from the Materials Project."], "values": {"formation_energy_eV_per_atom": -0.547, "energy_above_hull_meV_per_atom": 0, "cohesive_energy_eV_per_atom": 5.16, "band_gap_eV": 0.0, "states_at_fermi_level_per_eV_per_atom": 0.57, "unenhanced_sommerfeld_coefficient_mJ_per_K2_per_mol_of_atoms": 1.34, "density_g_per_cm3": 8.05, "volume_Å3_per_atom": 17.11, "magnetic_order": "none", "dimensions_of_bonding": 3, "is_polar": false, "nearest_neighbours_Å": {"Ni–Ni": 2.54, "Zr–Ni": 2.66, "Ni–In": 2.84}, "neighbours": {"Zr1": "6 Ni (2 at 2.66 and 4 at 2.74 Å), 4 In at 3.16 Å and 3 Zr (1 at 3.26 and 2 at 3.33 Å)", "Zr2": "6 Ni (4 at 2.66 and 2 at 2.71 Å), 4 In at 3.13 Å and 2 Zr at 3.33 Å", "Ni": "2 Ni at 2.54 and 3.06 Å, 6 Zr (3 at 2.66, 1 at 2.71 and 2 at 2.74 Å) and 2 In at 2.84 Å", "In": "4 Ni at 2.84 Å, 8 Zr (4 at 3.13 and 4 at 3.16 Å) and 2 In at 3.33 Å"}, "lowest_mixture_of_other_formulas": [{"formula": "ZrNiIn", "space_group": "Pmma", "share_of_atoms": 0.6, "formation_energy_eV_per_atom": -0.497, "structure_is_from": "Alexandria"}, {"formula": "ZrNi", "space_group": "Cmcm", "share_of_atoms": 0.4, "formation_energy_eV_per_atom": -0.456, "structure_is_from": "the Materials Project"}], "energy_above_that_mixture_meV_per_atom": -66}, "structure": {"cell": {"a": 7.169, "c": 6.656}, "sites": [["Zr", "4f", 0.1607, 0.1607, 0], ["Zr", "4g", 0.3251, 0.6749, 0], ["Ni", "8j", 0.375, 0.375, 0.2301], ["In", "4d", 0, 0.5, 0.25]], "relaxed_in": "r²SCAN", "before_relaxation": {"source": "a calculated one from the Materials Project", "space_group": "P4_2/mnm", "cell": {"a": 7.176, "c": 6.646}, "sites": [["Zr", "4f", 0.1616, 0.1616, 0], ["Zr", "4g", 0.3258, 0.6742, 0], ["Ni", "8j", 0.3753, 0.3753, 0.2329], ["In", "4d", 0, 0.5, 0.25]]}}, "notes_on_the_results": {"notes": ["Another structure of this formula, one from the Materials Project in space group P4/mbm, lies 1 meV per atom above the crystal, which counts as a tie, and has nearly the same volume.", "No lower state came from starting with parallel or opposed spins."]}, "run_times": {"relaxation_and_ground_state": ["The learned potential PET-OMat, first guess at the structure, which DFT may not use (20 atoms): 10 s on 4 vCPUs (AMD EPYC).", "r²SCAN single point, 7 runs (20 atoms): from 24 s (96 k-points, light settings) to 52 s (96 k-points, spin-polarised, light settings) on 4 vCPUs (Intel Xeon), summing to 4.4 min.", "r²SCAN single point, 3 runs (20 atoms, 96 k-points, spin-polarised, light settings): 23 to 49 s each on 16 vCPUs (Intel Xeon), summing to 1.7 min.", "r²SCAN relaxation, 2 runs (20 atoms): 17 s (108 k-points, 6 steps) and 36 s (250 k-points, 4 steps) on 16 vCPUs (Intel Xeon).", "r²SCAN single point with band energies (20 atoms, 128 k-points, bands at 88 k-points): 38 s on 16 vCPUs (Intel Xeon).", "Together these used 69 vCPU-minutes."]}}